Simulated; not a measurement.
{"formula": "Fr2KAm2Si4O14", "space_group": "Cmmm", "property": "relaxed structure and formation energy", "method": {"name": "r²SCAN", "program": "dft", "known_error": "On compounds of Pa to Cm in our tests, with or without rVV10, it missed over 50 measured formation enthalpies by 0.07 to 0.08 eV per atom and 147 volumes by 2.2% on average."}, "notes": ["DFT took every step of the relaxation. No distortion of lower symmetry was looked for, except any that an order of spins or orbitals brings, so the crystal may be unstable against one.", "The values with spin–orbit coupling rest on a further run, with no atom moved and the spins started along c. All the others leave it out. With Pa to Cm we haven't tested the coupling's effect on the formation energy against measurement, and it can differ much between functionals and between programs.", "The hull is built from a list of measured and predicted phases of these elements, in the same method. Most of those were relaxed by a learned potential and then loosely by DFT, which in a few left the potential's cell as it was.", "The density takes Am's mass number as 243.", "A label such as O1 counts that element's sites, in the structure's order.", "Our list of phases has no other structure of this formula, so none was compared.", "Nearly all the compounds of Am and Fr from which the hull is built are copies of like elements' compounds, so a missing competing phase is likelier than usual.", "A partly filled 5f shell has several states in r²SCAN, and a calculation can end in one that is up to 0.1 eV per atom above the lowest, with another gap and another ranking of the magnetic orders. In our tests against measurement, r²SCAN bound trivalent americium too weakly, by about 0.8 eV for each Am atom, and tetravalent by 0.4. So it can make americium divalent where it really isn't.", "The moments on americium are the spins alone, without the orbital moment. In trivalent americium, the usual kind, the orbital moment cancels the spin, so americium may really have no moment.", "Francium and americium have no stable isotopes, so this crystal is radioactive.", "r²SCAN can give a metal moments that are too large, or that the real one lacks, and can choose the wrong order."], "caution": "Some of these results are doubtful; see the notes after them.", "values": {"formation_energy_eV_per_atom": -2.806, "energy_above_hull_meV_per_atom": 0, "band_gap_eV": 0.0, "states_at_fermi_level_per_eV_per_atom": 0.03, "unenhanced_sommerfeld_coefficient_mJ_per_K2_per_mol_of_atoms": 0.08, "density_g_per_cm3": 5.83, "volume_Å3_per_atom": 16.19, "magnetic_order": "ferromagnetic", "kind_of_order_is_decided_in_this_method": false, "net_moment_μB_per_formula_unit": 9.0, "formation_energy_with_spin_orbit_eV_per_atom": -2.852, "band_gap_with_spin_orbit_eV": 0.0, "states_at_fermi_level_with_spin_orbit_per_eV_per_atom": 0.0, "dimensions_of_bonding": 3, "is_polar": false, "nearest_neighbours_Å": {"Si–O": 1.61, "Am–O": 2.11, "K–O": 2.86, "Fr–O": 3.25}, "neighbours": {"Fr": "16 O at 3.25 to 3.85 Å", "K": "10 O (8 at 2.86 and 2 at 2.94 Å)", "Am": "6 O (2 at 2.11 and 4 at 2.21 Å) [AmO₆ octahedron]", "Si": "4 O (2 at 1.61, 1 at 1.62 and 1 at 1.64 Å) [SiO₄ tetrahedron, angles 107 to 113°]", "O1": "2 Si at 1.64 Å (148° apart) and 2 Fr at 3.37 Å", "O2": "2 Am at 2.11 Å (179° apart), 1 K at 2.94 Å and 2 Fr at 3.79 Å", "O3": "2 Si at 1.62 Å (178° apart) and 2 Fr at 3.62 Å", "O4": "1 Si at 1.61 Å, 1 Am at 2.21 Å, 1 K at 2.86 Å and 2 Fr at 3.25 and 3.68 Å"}, "shortest_distances_of_other_pairs_Å": {"Si–Si": 3.16, "K–Si": 3.4, "K–Am": 3.61, "Am–Si": 3.69, "Fr–Si": 3.95}, "lowest_mixture_of_other_formulas": [{"formula": "Fr2AmSi2O8", "space_group": "Ibca", "share_of_atoms": 0.283, "formation_energy_eV_per_atom": -2.601, "structure_is_by_analogy": true}, {"formula": "K2AmSi6O15", "space_group": "C2/c", "share_of_atoms": 0.261, "formation_energy_eV_per_atom": -2.942, "structure_is_by_analogy": true}, {"formula": "Fr2Si2O5", "space_group": "P2_1/c", "share_of_atoms": 0.196, "formation_energy_eV_per_atom": -2.692, "structure_is_by_analogy": true}, {"formula": "AmO2", "space_group": "Fm-3m", "share_of_atoms": 0.163, "formation_energy_eV_per_atom": -3.092}, {"formula": "K2Si2O5", "space_group": "P2_1/c", "share_of_atoms": 0.098, "formation_energy_eV_per_atom": -2.738, "structure_is_by_analogy": true}], "energy_above_that_mixture_meV_per_atom": -5}, "structure": {"cell": {"a": 8.445, "b": 11.693, "c": 7.544}, "sites": [["Fr", "4i", 0, 0.2772, 0], ["K", "2c", 0.5, 0, 0.5], ["Am", "4f", 0.25, 0.25, 0.5], ["Si", "8o", 0.1917, 0, 0.2092], ["O", "4g", 0.2459, 0, 0], ["O", "4j", 0, 0.2484, 0.5], ["O", "4k", 0, 0, 0.213], ["O", "16r", 0.2366, 0.3852, 0.2957]], "relaxed_in": "r²SCAN", "before_relaxation": {"source": "a guess, made by putting other elements into another crystal's structure, with its cell estimated from like compounds, by learned potentials and a fit to DFT's volumes", "space_group": "Cmmm", "cell": {"a": 8.581, "b": 11.843, "c": 7.716}, "sites": [["Fr", "4i", 0, 0.2811, 0], ["K", "2c", 0.5, 0, 0.5], ["Am", "4f", 0.25, 0.25, 0.5], ["Si", "8o", 0.191, 0, 0.2039], ["O", "4g", 0.2534, 0, 0], ["O", "4j", 0, 0.2555, 0.5], ["O", "4k", 0, 0, 0.1959], ["O", "16r", 0.2424, 0.3855, 0.2938]]}}, "notes_on_the_results": {"notes": ["The states at the Fermi level are averaged over about 0.1 eV. Its bands overlap so little that this average may be what gives it most of them, so they and the Sommerfeld coefficient are only rough.", "Through its 6 O, Am shares corners with 2 Am (Am–O–Am 179°) and 4 Si. Through its 4 O, Si shares corners with 2 Am and 2 Si (Si–O–Si 148 to 178°). That count leaves out Fr and K.", "The formation energy is relative to bcc Fr (a calculated form, as the solid has never been made), bcc K, distorted double hcp Am (antiferromagnetic in r²SCAN, unlike the real metal), diamond Si and O₂ molecules.", "The K₂Si₂O₅ in the mixture lies 4 meV per atom below a measured form, which is in space group Cc (COD 2003026).", "The relaxed crystal is itself among the listed phases, one built by analogy with a form of Cs₂KU₂Si₄O₁₄.", "The magnetic order is undecided, since the lowest states are too close to rank with confidence.", "Any gap is under 0.05 eV, as the valence and conduction bands touch or nearly do. They are at most 0.02 eV apart. r²SCAN puts the filled 5f levels of americium too high and the empty ones too low, which can close a gap, and then makes its magnetic order unreliable. Such salts are usually insulators, so the real crystal may well have a gap.", "With spin–orbit coupling any gap is at most 0.03 eV."]}, "run_times": {"relaxation_and_ground_state": ["r²SCAN single point (23 atoms, 36 k-points, spin-polarised): 2.0 min on 4 vCPUs (Intel Xeon).", "r²SCAN single point, 15 runs (spin-polarised): from 12 s (23 atoms, 72 k-points, light settings) to 3.7 min (92 atoms, 24 k-points, light settings) on 16 vCPUs, summing to 13 min.", "r²SCAN relaxation (23 atoms, 5×5×5 k-mesh, spin-polarised, 9 steps): 2.4 min on 16 vCPUs (AMD EPYC).", "r²SCAN single point with band energies, 3 runs (23 atoms, 240 k-points, spin-polarised): from 66 s (bands at 14 k-points) to 2.4 min (bands at 4 k-points) on 16 vCPUs, summing to 5.5 min.", "r²SCAN single point with density of states (23 atoms, 48 k-points, 384-point k-mesh for the density of states, spin-polarised): 76 s on 16 vCPUs (Intel Xeon).", "r²SCAN+SOC single point with density of states (23 atoms, 48 k-points, 384-point k-mesh for the density of states): 15 min on 16 vCPUs (Intel Xeon).", "r²SCAN+SOC single point with band energies (23 atoms, 48 k-points, bands at 15 k-points): 5.4 min on 16 vCPUs (Intel Xeon).", "Together these used 11 vCPU-hours."]}}